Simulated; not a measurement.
{"material": "amorphous SiO₂/largely crystalline HfO₂ with an oxide layer of 75% Ta and 25% Ca", "family": "dipole layers between amorphous silica and largely crystalline hafnia", "design": {"dopant": "Ca", "codopant": "Ta", "share": 75}, "added_cations_1e14_per_cm2": {"Ca": 1.81, "Ta": 5.44}, "method": "Learned potentials made this structure. NEP89 quenched the two films, and PET-MAD relaxed them, and then, with every mass set to 25 u, melted the middle of the stack at 5000 K, held it at 3200 K for 4.5 ps, cooled it to 1400 K in 9 ps and then to 100 K, and relaxed it. r²SCAN at 500 eV (PAW, Γ point, dipole correction) then relaxed it for up to 12 steps, towards 0.12 eV/Å. Atoms tagged 0 stayed where the potentials put them, and those tagged 2 moved as one body. The undoped stacks' and crystalline oxides' values were calculated beforehand in the DFT code, with the same PAW files. A threshold shift is the vacuum step of a blank, which is the same stack with a layer of HfO₂, less this stack's.", "check_against_measurements": "This method missed its check: for six elements, differences between mean shifts were 0.32 V off, where 0.25 was allowed and predicting no change gives 0.44. That supports a large change's direction, and not its size. The other quantities are unchecked. No measured shift was compared for Ca.", "limits": "There is no silicon channel, gate metal or fixed charge, and the layer was put at the interface by hand. The potentials have no explicit long-range electrostatics. PET-MAD's energies favour large dipoles more than r²SCAN's do, so it probably exaggerates differences between layers. The slab's free faces can set its gap. The melt's height is fixed by an assumed volume for each oxide, which the added thickness mostly repeats.", "note": "This is one small glass. Its step scatters from glass to glass by 0.6 to 1.2 V, depending on the layer, so only the mean of many is a prediction. A state's shares are as the DFT code divides it among the atoms, and another division would give other shares.", "zero_of_the_shifts": "The blank only adds HfO₂ to HfO₂, which should shift nothing, yet its vacuum step lies 0.26 ± 0.05 V from that of the stack with no layer, for an unknown cause. So the zero of these shifts is unsure by about that much, and those from the blank were mostly more negative than the measured ones.", "threshold_shift_of_all_cells_V": {"mean": -0.268, "standard_error": 0.07, "cells": 128, "mean_from_the_stack_with_no_layer": -0.003}, "r2SCAN": {"vacuum_step_hafnia_less_silica_eV": -0.43, "slab_gap_eV": 3.678, "highest_filled_state_shares": {"O": 0.95, "Si": 0.0, "Hf": 0.04, "Ta": 0.0, "Ca": 0.0}, "lowest_empty_state_shares": {"O": 0.38, "Si": 0.03, "Hf": 0.04, "Ta": 0.54, "Ca": 0.01}, "threshold_shift_V": -0.952, "largest_force_left_eV_per_angstrom": 0.117, "dopants": {"Ca": {"effective_coordination_number": 4.94, "oxygen_bond_angstrom": 2.403, "share_of_its_oxygens_on_Si": 0.23, "share_of_its_oxygens_on_Hf": 0.62}, "Ta": {"effective_coordination_number": 4.73, "oxygen_bond_angstrom": 1.911, "share_of_its_oxygens_on_Si": 0.33, "share_of_its_oxygens_on_Hf": 0.59}}, "Si_O_Si_bridges": 43, "oxygens_on_one_Si": 10, "O_O_bonds": 0}, "structure_from_the_learned_potentials": {"cell_angstrom": [10.5, 10.5, 30.0], "elements": "O O O O O O O O Si O Si O O O Si O Si O O Si O Si O O Si Si Si O O O Si O O O Si O Si O O O Si O O O O O O O O Si Si Si Si O Si O O O O Si O O Si O Si O Si O O O Si Si Hf O O Hf Hf O O O O Hf O O O O O Hf O Hf O O O O Hf O O Hf O Hf O Hf O O O O O O Hf O O O O Hf Hf Hf O Hf O O Hf O O O Hf O Hf O O O Hf Hf O O Hf O Hf O O O Hf O Hf O O O O O O O Ta Ca O O Ta O O O O O Ta Ta Ca Ta Ta O O O O", "tags": "0010101011011011001010000001111001010101011010001010001011110011101010112121222212122121111211212112121222112222121121221121221221221121111212111111111111111111111111111", "positions_angstrom": [[5.346, 7.885, 5.79], [6.791, 5.822, 6.191], [7.869, 9.873, 10.694], [0.037, 2.566, 7.006], [9.102, 7.548, 10.483], [3.437, 4.273, 8.425], [9.264, 5.399, 13.137], [1.665, 0.792, 6.038], [3.431, 9.72, 11.09], [7.656, 1.88, 10.358], [1.586, 2.216, 6.8], [7.228, 4.498, 10.22], [2.169, 10.461, 10.345], [2.336, 8.826, 7.536], [8.279, 0.574, 9.694], [1.743, 3.301, 10.269], [7.77, 0.373, 6.639], [4.191, 5.452, 6.166], [6.692, 5.592, 13.6], [1.474, 7.513, 8.013], [8.102, 3.231, 12.446], [8.383, 5.905, 6.46], [7.542, 0.557, 8.234], [5.347, 9.317, 7.986], [9.937, 8.491, 6.25], [5.214, 8.133, 9.101], [2.143, 9.734, 6.175], [0.775, 4.01, 12.492], [7.366, 7.972, 12.508], [4.04, 8.566, 10.128], [0.599, 0.167, 10.793], [5.153, 6.782, 8.186], [8.458, 3.424, 8.326], [3.064, 2.46, 12.335], [2.932, 2.97, 9.24], [4.518, 0.357, 11.524], [5.375, 6.476, 6.589], [0.156, 9.687, 19.713], [8.534, 5.994, 8.085], [2.99, 9.017, 12.498], [9.028, 3.075, 6.828], [5.7, 2.818, 11.893], [9.735, 4.849, 10.328], [8.937, 9.77, 6.34], [0.588, 6.539, 11.849], [9.098, 7.178, 5.714], [3.725, 9.862, 5.734], [1.899, 6.135, 7.233], [9.945, 0.529, 9.679], [8.52, 4.809, 9.196], [7.72, 8.292, 10.959], [2.922, 4.879, 6.994], [5.168, 9.394, 6.358], [10.449, 7.977, 7.705], [3.053, 10.164, 17.114], [0.84, 8.941, 5.471], [6.519, 7.824, 9.999], [0.648, 1.419, 11.843], [0.274, 9.209, 11.434], [1.557, 2.768, 11.788], [6.382, 10.398, 5.925], [2.355, 1.893, 8.187], [0.204, 7.711, 10.798], [4.212, 2.343, 9.934], [7.131, 3.149, 11.16], [8.192, 1.866, 6.131], [4.39, 1.975, 11.492], [2.261, 3.598, 6.202], [1.331, 7.442, 9.633], [8.988, 4.465, 5.976], [10.22, 5.153, 11.865], [6.745, 7.202, 13.803], [3.965, 2.489, 24.104], [4.476, 6.042, 18.972], [2.676, 4.242, 24.474], [5.535, 7.91, 19.326], [1.299, 4.241, 23.004], [0.177, 9.492, 22.707], [7.957, 5.984, 22.513], [7.952, 9.486, 22.513], [9.126, 7.049, 17.482], [3.962, 9.489, 24.104], [6.06, 7.663, 17.281], [5.43, 5.99, 22.706], [5.116, 7.739, 24.525], [6.798, 4.293, 20.886], [2.703, 9.49, 22.521], [5.509, 4.176, 19.212], [9.591, 1.372, 16.631], [8.261, 2.797, 16.8], [2.333, 6.942, 14.406], [7.921, 7.738, 24.465], [7.051, 5.699, 18.721], [9.366, 3.713, 15.098], [1.299, 7.742, 23.006], [9.454, 0.786, 21.385], [2.671, 0.74, 24.475], [2.806, 9.365, 20.376], [1.533, 7.722, 20.696], [3.967, 5.989, 24.102], [2.177, 3.287, 18.582], [6.55, 4.241, 22.999], [6.905, 0.844, 20.821], [10.362, 7.742, 24.529], [5.118, 4.24, 24.526], [2.673, 7.742, 24.477], [4.578, 0.286, 17.184], [1.553, 4.249, 20.86], [9.21, 9.489, 24.096], [2.707, 5.993, 22.52], [0.18, 2.492, 22.708], [5.426, 9.492, 22.709], [1.242, 5.974, 18.826], [9.212, 2.49, 24.097], [6.131, 0.697, 18.926], [0.112, 0.597, 18.148], [5.113, 0.741, 24.528], [2.943, 2.612, 20.43], [7.92, 0.742, 24.462], [10.36, 0.74, 24.526], [0.229, 7.885, 18.749], [4.08, 4.304, 20.686], [7.923, 4.243, 24.474], [6.729, 7.503, 20.878], [6.543, 0.741, 22.996], [7.954, 2.498, 22.513], [8.656, 9.712, 20.476], [0.182, 5.992, 22.713], [10.364, 4.239, 24.528], [2.19, 0.761, 20.736], [1.297, 0.741, 23.004], [9.212, 5.988, 24.099], [7.314, 4.775, 16.11], [8.632, 0.689, 18.97], [6.546, 7.741, 22.996], [4.64, 3.698, 17.335], [2.92, 6.02, 20.338], [2.075, 1.009, 17.215], [4.0, 7.716, 20.727], [2.705, 2.487, 22.522], [8.078, 5.938, 20.472], [5.427, 2.492, 22.708], [8.581, 2.282, 20.459], [7.21, 2.828, 18.681], [6.92, 2.571, 14.934], [7.618, 7.504, 15.151], [3.864, 2.012, 15.282], [4.706, 9.804, 19.626], [5.165, 7.6, 14.023], [7.127, 9.301, 18.962], [3.046, 2.93, 16.789], [8.159, 9.513, 16.708], [9.26, 7.594, 20.103], [0.022, 2.286, 19.454], [0.388, 4.174, 19.069], [4.69, 2.138, 19.508], [2.056, 4.112, 15.909], [6.919, 0.964, 16.922], [9.43, 4.398, 20.36], [10.346, 9.275, 17.272], [5.572, 1.213, 15.513], [7.885, 4.152, 14.082], [0.668, 5.248, 14.707], [3.442, 8.306, 14.193], [7.46, 6.466, 16.928], [2.49, 9.153, 18.282], [2.978, 9.403, 15.668], [9.687, 4.105, 17.668], [5.642, 10.321, 14.449]]}, "structure_after_r2SCAN": {"cell_angstrom": [10.5, 10.5, 30.0], "elements": "O O O O O O O O Si O Si O O O Si O Si O O Si O Si O O Si Si Si O O O Si O O O Si O Si O O O Si O O O O O O O O Si Si Si Si O Si O O O O Si O O Si O Si O Si O O O Si Si Hf O O Hf Hf O O O O Hf O O O O O Hf O Hf O O O O Hf O O Hf O Hf O Hf O O O O O O Hf O O O O Hf Hf Hf O Hf O O Hf O O O Hf O Hf O O O Hf Hf O O Hf O Hf O O O Hf O Hf O O O O O O O Ta Ca O O Ta O O O O O Ta Ta Ca Ta Ta O O O O", "tags": "0010101011011011001010000001111001010101011010001010001011110011101010112121222212122121111211212112121222112222121121221121221221221121111212111111111111111111111111111", "positions_angstrom": [[5.346, 7.885, 5.79], [6.791, 5.822, 6.191], [7.9, 9.899, 10.659], [0.037, 2.566, 7.006], [9.141, 7.577, 10.454], [3.437, 4.273, 8.425], [9.34, 5.54, 13.09], [1.665, 0.792, 6.038], [3.448, 9.744, 11.087], [7.7, 1.912, 10.375], [1.586, 2.216, 6.8], [7.22, 4.515, 10.196], [2.189, 10.486, 10.337], [2.336, 8.826, 7.536], [8.304, 0.612, 9.687], [1.745, 3.307, 10.262], [7.77, 0.373, 6.639], [4.191, 5.452, 6.166], [6.753, 5.689, 13.598], [1.474, 7.513, 8.013], [8.142, 3.351, 12.423], [8.383, 5.905, 6.46], [7.542, 0.557, 8.234], [5.347, 9.317, 7.986], [9.937, 8.491, 6.25], [5.214, 8.133, 9.101], [2.143, 9.734, 6.175], [0.808, 4.045, 12.478], [7.377, 8.02, 12.435], [4.056, 8.577, 10.135], [0.618, 0.198, 10.781], [5.153, 6.782, 8.186], [8.458, 3.424, 8.326], [3.075, 2.474, 12.329], [2.932, 2.97, 9.24], [4.542, 0.375, 11.52], [5.375, 6.476, 6.589], [0.641, 9.969, 19.64], [8.534, 5.994, 8.085], [3.0, 9.05, 12.49], [9.028, 3.075, 6.828], [5.724, 2.829, 11.889], [9.748, 4.872, 10.316], [8.937, 9.77, 6.34], [0.675, 6.568, 11.795], [9.098, 7.178, 5.714], [3.725, 9.862, 5.734], [1.899, 6.135, 7.233], [9.972, 0.561, 9.653], [8.52, 4.809, 9.196], [7.751, 8.321, 10.906], [2.922, 4.879, 6.994], [5.168, 9.394, 6.358], [10.449, 7.977, 7.705], [3.45, 10.352, 17.045], [0.84, 8.941, 5.471], [6.556, 7.845, 9.941], [0.656, 1.441, 11.837], [0.292, 9.243, 11.425], [1.569, 2.788, 11.788], [6.382, 10.398, 5.925], [2.355, 1.893, 8.187], [0.236, 7.748, 10.786], [4.213, 2.352, 9.937], [7.157, 3.183, 11.174], [8.192, 1.866, 6.131], [4.409, 1.995, 11.497], [2.261, 3.598, 6.202], [1.362, 7.484, 9.621], [8.988, 4.465, 5.976], [10.287, 5.201, 11.841], [6.827, 7.299, 13.777], [4.445, 2.787, 24.02], [4.946, 6.333, 18.892], [3.156, 4.54, 24.39], [5.98, 8.222, 19.268], [1.78, 4.539, 22.92], [0.657, 9.789, 22.623], [8.437, 6.282, 22.429], [8.432, 9.784, 22.429], [9.558, 7.339, 17.288], [4.442, 9.787, 24.02], [6.541, 7.984, 17.25], [5.91, 6.288, 22.622], [5.596, 8.037, 24.441], [7.26, 4.59, 20.799], [3.184, 9.787, 22.437], [5.964, 4.46, 19.123], [10.009, 1.601, 16.557], [8.666, 3.005, 16.731], [2.386, 7.051, 14.51], [8.402, 8.036, 24.381], [7.522, 5.96, 18.634], [9.609, 3.807, 14.964], [1.779, 8.04, 22.922], [9.931, 1.083, 21.299], [3.151, 1.037, 24.392], [3.246, 9.657, 20.314], [1.985, 7.993, 20.612], [4.447, 6.287, 24.018], [2.632, 3.569, 18.463], [7.031, 4.539, 22.915], [7.377, 1.156, 20.755], [10.842, 8.04, 24.445], [5.598, 4.538, 24.442], [3.154, 8.04, 24.393], [5.001, 0.377, 17.1], [2.015, 4.545, 20.754], [9.69, 9.787, 24.013], [3.187, 6.291, 22.436], [0.66, 2.789, 22.624], [5.906, 9.789, 22.625], [1.706, 6.258, 18.7], [9.692, 2.788, 24.013], [6.568, 0.986, 18.908], [0.549, 0.89, 18.093], [5.593, 1.038, 24.444], [3.374, 2.907, 20.336], [8.4, 1.04, 24.378], [10.84, 1.038, 24.442], [0.71, 8.172, 18.654], [4.539, 4.582, 20.59], [8.403, 4.54, 24.39], [7.191, 7.794, 20.796], [7.023, 1.039, 22.912], [8.434, 2.796, 22.43], [9.139, 10.0, 20.409], [0.663, 6.29, 22.629], [10.845, 4.537, 24.444], [2.637, 1.058, 20.655], [1.777, 1.039, 22.92], [9.692, 6.286, 24.016], [7.715, 5.003, 16.062], [9.104, 0.972, 18.91], [7.026, 8.039, 22.912], [5.096, 3.944, 17.215], [3.385, 6.308, 20.255], [2.539, 1.231, 17.198], [4.451, 8.004, 20.657], [3.185, 2.785, 22.438], [8.524, 6.234, 20.389], [5.908, 2.789, 22.624], [9.058, 2.584, 20.388], [7.675, 3.11, 18.63], [7.197, 2.759, 14.947], [7.828, 7.613, 15.017], [4.26, 2.11, 15.223], [5.134, 10.115, 19.592], [5.263, 7.744, 14.053], [7.572, 9.609, 18.938], [3.506, 3.151, 16.696], [8.598, 9.785, 16.687], [9.711, 7.87, 19.96], [0.487, 2.59, 19.364], [0.845, 4.472, 18.935], [5.114, 2.42, 19.392], [2.5, 4.27, 15.753], [7.334, 1.203, 16.918], [9.888, 4.718, 20.205], [10.808, 9.56, 17.21], [5.97, 1.313, 15.493], [8.042, 4.32, 14.065], [0.822, 5.304, 14.824], [3.51, 8.374, 14.189], [7.874, 6.732, 16.842], [2.933, 9.328, 18.217], [3.27, 9.61, 15.592], [10.203, 4.36, 17.477], [6.258, 10.468, 14.41]]}, "run_times": ["melt and quench of 2 cells with the learned potential PET-MAD, 64 runs (169 atoms): 2,121 to 4,996 s each on 4 vCPUs (AMD EPYC, Intel Xeon).", "r²SCAN relaxation, 128 runs (169 atoms): 104 to 1,045 s each on 16 vCPUs (AMD EPYC, Intel Xeon).", "HSE06 single point, 4 runs (169 atoms): 406 to 755 s each on 16 vCPUs (AMD EPYC)."]}